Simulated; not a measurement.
{"formula": "Pt2Ag2Au5", "space_group": "P-1", "property": "optical response and colour of a metal", "method": {"name": "r²SCAN", "program": "dft", "known_error": "In our tests on 21 metals, its reflectance near 633 nm missed the measured one by 4 percentage points in the median, but by 19 to 28 in copper, TiN and AuAl₂, and in an earlier test by 38 in VN."}, "notes": ["The spectrum is that of independent particles, without local fields or spin–orbit coupling. The free electrons' damping isn't calculated, but taken as 0.1 eV. The transitions between bands are smeared by 0.1 eV, and their lifetimes, which would smooth peaks and dips, are left out.", "A reflectance is a flat surface's at normal incidence, and the colour is that of its mirror reflection in daylight. They and ε are means over polarisations. The film is free-standing and has that mean ε, and the sunlight is AM1.5G. The sphere is far smaller than the wavelength, and a value for a range is a mean over photon energy.", "r²SCAN puts the filled d bands of Ag and Au too high, so any transitions from them begin too low, in a true metal by some tenths of an eV.", "The lowest plasmon is taken as the first energy at which ε₁ rises through zero with an ε₂ under 2, or under 5 if that zero is sharp. The strongest peak of energy loss can lie far higher. Over 8 eV ε₁ often grazes zero, so the plasmon can be many eV wide, and another zero could have counted. Its energy hasn't been tested against measurement."], "structure": {"cell": {"a": 4.969, "b": 4.976, "c": 7.615, "alpha": 71.56, "beta": 71.15, "gamma": 60.06}, "sites": [["Pt", "2i", 0.337, 0.331, 0.9986], ["Ag", "2i", 0.11, 0.7766, 0.6687], ["Au", "1a", 0, 0, 0], ["Au", "2i", 0.2244, 0.5501, 0.3317], ["Au", "2i", 0.4476, 0.1129, 0.6671]], "relaxed_in": "r²SCAN", "starting_structure": "a calculated one from the Alexandria database"}, "values": {"unscreened_plasma_energy_of_free_electrons_eV": 6.33, "least_unscreened_plasma_energy_over_polarisations_eV": 5.91, "polarisation_of_plasmon_and_onset": "in the direction in which the crystal conducts best", "lowest_plasmon_eV": 22.17, "interband_onset_eV": null, "reflectance_percent": {"450 nm": 54, "550 nm": 60, "633 nm": 64, "650 nm": 65}, "permittivity_at_633_nm": {"ε1": -9.4, "ε2": 15}, "interband_ε2": {"0.5 eV": 71, "0.75 eV": 37, "1 eV": 26, "1.25 eV": 18, "1.5 eV": 17, "2 eV": 14, "3 eV": 9.2, "5 eV": 5.3}, "plasmonic_quality_−ε1/ε2_at_633_nm": 0.62, "colour_CIELAB": {"L*": 82, "a*": 1, "b*": 6, "C*": 6}, "sunlight_absorbed_by_an_opaque_piece_percent": 31, "daylight_through_a_10_nm_film_percent": 30, "width_of_hyperbolic_range_eV": 0.0, "absorption_of_a_small_sphere_in_water_um2_per_um3": {"400 to 700 nm": 22, "700 to 1350 nm": 4.6}, "mean_interband_ε2_from_800_to_2500_nm": 29}, "ground_state": {"method": "r²SCAN", "program": "dft", "energy_above_hull_meV_per_atom": 19, "magnetic_order": "none"}, "notes_on_the_results": {"notes": ["The free electrons' plasma energy is 6.33 eV (6.6 at 28° from b, 6.5 at 13° from a and 5.9 at 37° from c). The plasmon is given for light polarised in the direction in which the crystal conducts best. That polarisation's ε₁ first rises through zero at 5.57 eV, but with an ε₂ of 4.8 that is too damped to count as a plasmon. With such a loss a zero counts only if its width is under a fifth of its energy, and this one's width is more than that energy. The lowest zero that is sharp, or has little loss, is the plasmon at 22.17 eV.", "For light polarised in the direction in which the crystal conducts best, the ε₂ of the transitions between bands is already over 1 at 0.3 eV, the lowest energy that is looked at, so no onset is given. A clear window, in which it stays under 1 just above the plasmon, is looked for only where the plasmon lies under 5 eV.", "The absorption of a small sphere of it in water has no strong, clear peak between 0.5 and 5 eV, but rises to 76 μm² per μm³ by 5 eV. The sphere's plasmon needs ε₁ near −3.5 and a small ε₂.", "From 5.52 eV to 5.65 eV, ε₁ is negative for one polarisation and positive for another. But to count as hyperbolic it has to be larger in size than ε₂ in both, and no such range is 0.05 eV wide. Within that stretch it comes nearest at 5.60 eV, where ε is −0.08 + 4.6i at 42° from a and 0.08 + 4.8i at 27° from b."]}, "run_times": {"this_property": ["r²SCAN single point with independent-particle optics (9 atoms, 450 k-points, 143 bands, k·p interpolation between the k-points): 76 s on 16 vCPUs (AMD EPYC)."]}}